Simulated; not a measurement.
{"formula": "CsSn2VF8", "space_group": "P-1", "property": "orbital make-up of the electronic states", "method": {"name": "r²SCAN+U (U = 1 eV on V), with Löwdin's projections of the states", "program": "our DFT code", "known_error": "In our tests on eleven compounds of Cr to Ni, VASP's U, which acts on other orbitals than our DFT code's, gave the d states 1 to 9 points more of the valence edge, in one made the lowest empty state another band's, and moved the d states' centre up by up to 0.4 eV and the anion's p down by up to 0.6 in the five where those were compared, while another choice of orbitals often changes a share by 10 to 60% of itself."}, "notes": ["Our DFT code projects the states on free atoms' orbitals, made orthogonal by Löwdin's method, and our own script averages over energy, so counts and shares are approximate.", "A shell's centre is the mean energy of the middle 80% of its filled states, over all its element's atoms, and its marks are the means around their 10% and 90% points. Its count includes its share of the bonds, so a formally empty shell has one too.", "What a shell has below the lowest energy that is counted, as in the 2s bands of N, O and F, is left out, so its count can be short.", "Energies are from the valence-band top, and states are counted down to −12 eV, or −17 for Cs 5p and Sn 5s. A shell may have gaps between its marks, so its centre is a mean and needn't be a level. Weight in a distant band can pull a mark far out, and the centre too.", "The U lowers the filled states of the shell that it acts on and raises the empty ones, so these figures depend on its size.", "The shares of the highest filled and the lowest empty state are means over any states that are degenerate with them. Those within 0.3 eV can differ, since a flatter band nearby can outweigh that state.", "The rest of the states lies in shells that aren't named, such as most elements' outer s, or in no orbital, as between the atoms. Most metals' empty p shells aren't projected on, so their neighbours' counts and shares take in part of that weight.", "The empty d shell of Cs isn't projected on, so the other atoms' shares take in part of that weight.", "These states are calculated without spin–orbit coupling, which would split Cs 5p and Sn 5p.", "The remaining notes are on the crystal's structure and ground state.", "In our tests on five chlorides and bromides, the gap in r²SCAN with a U was up to 1.5 eV too narrow. We have tested no fluoride, whose gap may be several eV too narrow.", "r²SCAN+U can choose the wrong magnetic order, or give one to a crystal that really has none."], "caution": "The crystal's structure or ground state is in some doubt; see the notes after the results.", "values": {"filled_shells": {"Cs 5p": {"electrons_per_atom": 6.0, "centre_eV": -7.31, "lower_mark_eV": -7.6, "upper_mark_eV": -6.0}, "Sn 5s": {"electrons_per_atom": 1.7, "centre_eV": -3.64, "lower_mark_eV": -7.8, "upper_mark_eV": -1.0}, "Sn 5p": {"electrons_per_atom": 0.9, "centre_eV": -4.01, "lower_mark_eV": -6.5, "upper_mark_eV": -1.0}, "V 3d": {"electrons_per_atom": 2.9, "centre_eV": -2.18, "lower_mark_eV": -6.0, "upper_mark_eV": -0.1}, "F 2p": {"electrons_per_atom": 5.6, "centre_eV": -4.48, "lower_mark_eV": -6.4, "upper_mark_eV": -3.2}}, "shares_within_0.3_eV_of_the_valence_band_top_percent": {"V 3d": 78, "F 2p": 18, "Sn 5s": 1, "Sn 5p": 1, "the rest": 1}, "shares_within_0.3_eV_of_the_conduction_band_bottom_percent": {"V 3d": 87, "F 2p": 10, "Sn 5p": 1, "the rest": 1}, "shares_of_the_highest_filled_state_percent": {"V 3d": 71, "F 2p": 21, "Sn 5s": 4, "Sn 5p": 2, "the rest": 2}, "shares_of_the_lowest_empty_state_percent": {"V 3d": 85, "F 2p": 9, "Sn 5p": 3, "the rest": 3}, "other_spins_edge_below_the_valence_band_top_eV": 0.81, "other_spins_edge_above_the_conduction_band_bottom_eV": 1.13, "top_and_bottom_have_opposite_spins": false}, "structure": {"cell": {"a": 4.892, "b": 5.301, "c": 8.424, "alpha": 82.49, "beta": 87.37, "gamma": 88.03}, "sites": [["Cs", "1a", 0, 0, 0], ["Sn", "2i", 0.5155, 0.5119, 0.2755], ["V", "1b", 0, 0, 0.5], ["F", "2i", 0.1928, 0.8148, 0.3461], ["F", "2i", 0.248, 0.2987, 0.4384], ["F", "2i", 0.2469, 0.8745, 0.6668], ["F", "2i", 0.2641, 0.4253, 0.1068]], "relaxed_in": "r²SCAN+U (U = 1 eV on V)", "starting_structure": "a calculated one from the Alexandria database"}, "ground_state": {"method": "r²SCAN+U", "program": "our DFT code", "energy_above_hull_meV_per_atom": 55, "magnetic_order": "ferromagnetic", "kind_of_order_is_decided_in_this_method": false}, "notes_on_the_results": {"notes": ["The highest energy at which Cs 5p holds most of the states is −6.97 eV, and the next band begins 0.50 eV above that.", "The remaining notes are on the crystal's structure and ground state.", "Started from a learned potential's guess instead, DFT relaxes the crystal into another form, with space group P-1 and 18.67 Å³ per atom, which is 6 meV per atom lower, and which the energy above the hull doesn't count.", "The magnetic order is undecided, since the lowest states are too close to rank with confidence.", "The electrons with a U may settle in several states, and this is the lowest that a search found in this cell."]}, "run_times": {"this_property": ["Our DFT code, r²SCAN+U single point with density of states (12 atoms, 75 k-points, 924-point k-mesh for the density of states, spin-polarised): 54 s on 16 vCPUs (AMD EPYC)."]}}